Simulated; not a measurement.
{"material": "amorphous Si₀.₉Zr₀.₁O₁.₂₂N₀.₅₂ on 4H-SiC", "family": "amorphous insulators on GaN and silicon carbide", "design": {"channel": "4H-SiC", "host": "Si", "guest": "Zr", "share": 0.1, "nitrogen": 0.3}, "what": "one cell of amorphous Si₀.₉Zr₀.₁O₁.₂₂N₀.₅₂", "formula": "Zr4N22O51Si38", "method": "Quenched from the melt with the learned potential PET-MAD, which also gave the vibrations, and relaxed with its cell in r²SCAN (our DFT code). The gap with vibrations is from one snapshot, so its difference from the gap at rest is noisy. A gap is at Γ. It passes over one filled level for every 20 anions, and up to as many empty ones that are spread over fewer than ten atoms. The optical permittivity is from r²SCAN in VASP.", "check_against_measurements": {"summary": "Barriers for holes were compared with 18 photoemission values from three groups, mostly of simple oxides on GaN. A change of insulator within one group's values was 0.63 eV off, against 1.03 eV for predicting no change, but among the metal oxides alone it was hardly better than predicting no change. Barriers for electrons failed the same check (1.6 eV off, no better than no change), and oxynitrides, the interface's own dipole and the other properties are unchecked.", "properties": {"barrier for holes": {"bar": "missed, with an error in a change of 0.63 eV, where 0.5 was allowed and predicting no change gives 1.03", "least_change_taken_as_resolved": "0.65 eV"}}, "failed": {"barrier for electrons": "an error in a change of 1.63 eV, against a bar of 0.50 and 1.60 for predicting no change"}}, "known_limit": "Against 12 measured cases on GaN and SiC, ten of this method's conduction edges were within about 0.8 eV, as often high as low. MgO's was about 3 eV too low, and that of an oxide of Al and Ti 1.5 eV too high. So a change in the barrier for electrons between insulators was no better than predicting none.", "caveats": ["By our own rule, a cell is partly crystallised if its cations' strongest Bragg peak is over half a perfect crystal's. Glassy ones have 0.15 to 0.4 of it, and some lie between.", "The hybrid's gaps of these glasses can miss those of real films by about 2 eV either way. Silica's is 9.9 eV against a measured 8.9 (Afanas'ev and Stesmans, 2000), and MgO's barriers on GaN are 2.3 eV for holes and 0.1 for electrons, against a measured 1.2 and 2.8 (Supardan and colleagues, 2019)."], "quench_ps": 13.8, "partly_crystallised": false, "density_g_cm3": 2.655, "optical_permittivity_zz": 2.799, "gap_ev": {"r2scan": 4.134, "hse06": 5.024, "dielectric_dependent_pbe0": 6.73, "dielectric_dependent_pbe0_with_vibrations": 6.313}, "cations": {"Si": {"anions_around": 3.921, "median_bond_angstrom": 1.647}, "Zr": {"anions_around": 6.0, "median_bond_angstrom": 2.22}}, "largest_force_left_ev_angstrom": 0.049, "structure_from_learned_potential": {"lattice_angstrom": [[11.757, 0.0, 0.0], [0.0, 11.757, 0.0], [0.0, 0.0, 11.757]], "sites_fractional": [["N", 0.6818, 0.4467, 0.6876], ["Si", 0.1951, 0.6216, 0.2939], ["Si", 0.7018, 0.3714, 0.7995], ["O", 0.1265, 0.2338, 0.5635], ["O", 0.1958, 0.9054, 0.8103], ["N", 0.5898, 0.0985, 0.607], ["O", 0.3263, 0.4555, 0.0786], ["Si", 0.709, 0.4278, 0.2584], ["O", 0.2514, 0.8662, 0.3711], ["N", 0.318, 0.6118, 0.6339], ["N", 0.7547, 0.0212, 0.7778], ["O", 0.9938, 0.8761, 0.7161], ["O", 0.4487, 0.5621, 0.8244], ["O", 0.0187, 0.8764, 0.345], ["N", 0.3848, 0.9007, 0.9922], ["Si", 0.2662, 0.9528, 0.7038], ["O", 0.5348, 0.6825, 0.6521], ["O", 0.2098, 0.1058, 0.9667], ["O", 0.1579, 0.4732, 0.7192], ["Zr", 0.2008, 0.9428, 0.0148], ["Si", 0.7667, 0.2469, 0.413], ["Si", 0.142, 0.9347, 0.3108], ["Si", 0.4461, 0.4137, 0.1274], ["O", 0.4591, 0.4937, 0.2413], ["Si", 0.8879, 0.5201, 0.8775], ["O", 0.4865, 0.1995, 0.3782], ["Si", 0.4486, 0.0652, 0.6286], ["Si", 0.0176, 0.5879, 0.4529], ["Si", 0.9439, 0.3702, 0.5315], ["O", 0.6775, 0.8531, 0.6592], ["N", 0.5628, 0.9269, 0.3058], ["O", 0.7523, 0.6543, 0.6112], ["O", 0.7246, 0.1233, 0.3635], ["O", 0.989, 0.1015, 0.695], ["N", 0.4132, 0.6593, 0.0346], ["Si", 0.0845, 0.8148, 0.7973], ["O", 0.9041, 0.631, 0.9599], ["O", 0.6446, 0.7622, 0.4615], ["O", 0.3743, 0.0151, 0.5125], ["Si", 0.6478, 0.7352, 0.5957], ["N", 0.7902, 0.8134, 0.8845], ["Si", 0.1071, 0.1675, 0.6827], ["N", 0.161, 0.5677, 0.0051], ["O", 0.1273, 0.311, 0.0184], ["Si", 0.6662, 0.7696, 0.9598], ["N", 0.5839, 0.8559, 0.8699], ["N", 0.542, 0.4497, 0.0209], ["O", 0.5107, 0.7053, 0.2935], ["Si", 0.659, 0.0292, 0.2735], ["Si", 0.776, 0.8395, 0.1731], ["Si", 0.6822, 0.4966, 0.0148], ["Si", 0.5449, 0.8127, 0.3839], ["N", 0.7692, 0.4362, 0.9143], ["O", 0.2729, 0.4402, 0.4863], ["O", 0.6135, 0.3319, 0.2358], ["Si", 0.0661, 0.3814, 0.7636], ["O", 0.996, 0.1202, 0.9297], ["Si", 0.3373, 0.5626, 0.4976], ["Si", 0.7033, 0.8865, 0.7893], ["O", 0.6563, 0.5288, 0.3362], ["O", 0.2601, 0.6717, 0.1834], ["O", 0.2534, 0.8616, 0.6005], ["O", 0.7461, 0.4845, 0.1383], ["N", 0.0046, 0.4344, 0.8848], ["O", 0.1534, 0.0502, 0.3904], ["Si", 0.5435, 0.2076, 0.5077], ["Si", 0.7867, 0.5293, 0.6474], ["O", 0.4259, 0.2802, 0.1652], ["O", 0.7669, 0.9731, 0.2085], ["O", 0.1356, 0.6927, 0.7651], ["O", 0.9737, 0.3511, 0.6661], ["O", 0.801, 0.3487, 0.3231], ["Si", 0.441, 0.8811, 0.8585], ["O", 0.099, 0.6204, 0.5601], ["Si", 0.5253, 0.2274, 0.2436], ["O", 0.3835, 0.7711, 0.7932], ["Si", 0.1073, 0.4439, 0.9848], ["N", 0.1687, 0.9416, 0.1728], ["O", 0.2096, 0.2771, 0.3557], ["Si", 0.6758, 0.1267, 0.7261], ["O", 0.8791, 0.2513, 0.4933], ["O", 0.2776, 0.6448, 0.4039], ["O", 0.4397, 0.8114, 0.4754], ["Zr", 0.9321, 0.0051, 0.8186], ["N", 0.6393, 0.6269, 0.9546], ["Si", 0.1755, 0.6006, 0.6712], ["O", 0.47, 0.5522, 0.4584], ["N", 0.0322, 0.8414, 0.929], ["Si", 0.1751, 0.4043, 0.3914], ["N", 0.0407, 0.4365, 0.4439], ["Si", 0.9104, 0.7714, 0.9623], ["O", 0.883, 0.5573, 0.7461], ["O", 0.8275, 0.7683, 0.2813], ["O", 0.1946, 0.483, 0.2801], ["O", 0.5848, 0.1162, 0.1925], ["O", 0.6541, 0.2866, 0.4901], ["Si", 0.4227, 0.6564, 0.7252], ["Si", 0.5, 0.5777, 0.9524], ["Si", 0.5245, 0.5694, 0.3333], ["Si", 0.1136, 0.197, 0.9339], ["O", 0.855, 0.4767, 0.5371], ["Si", 0.3245, 0.8811, 0.4837], ["N", 0.406, 0.9852, 0.7421], ["N", 0.0584, 0.6525, 0.3229], ["Zr", 0.2438, 0.161, 0.4677], ["O", 0.8809, 0.8182, 0.0872], ["O", 0.4169, 0.2029, 0.5803], ["O", 0.2125, 0.0739, 0.6605], ["Zr", 0.4687, 0.8098, 0.1228], ["Si", 0.2858, 0.5899, 0.07], ["O", 0.9146, 0.6833, 0.4596], ["N", 0.6679, 0.2372, 0.8044], ["Si", 0.9519, 0.7547, 0.3441], ["N", 0.1303, 0.2539, 0.7972], ["N", 0.6489, 0.8065, 0.1007]]}, "structure_after_r2scan": {"lattice_angstrom": [[11.648, -0.382, -0.154], [-0.382, 11.661, -0.029], [-0.154, -0.029, 11.785]], "sites_fractional": [["N", 0.6847, 0.3958, 0.6863], ["Si", 0.1921, 0.6282, 0.2946], ["Si", 0.6957, 0.3456, 0.8124], ["O", 0.1413, 0.2383, 0.566], ["O", 0.2028, 0.9104, 0.8146], ["N", 0.5959, 0.1074, 0.603], ["O", 0.3175, 0.4565, 0.0844], ["Si", 0.7093, 0.432, 0.256], ["O", 0.2449, 0.8637, 0.3755], ["N", 0.3162, 0.6157, 0.6336], ["N", 0.7624, 0.0143, 0.7585], ["O", 0.9953, 0.8639, 0.7242], ["O", 0.4447, 0.5673, 0.8261], ["O", 0.0173, 0.8815, 0.3398], ["N", 0.3988, 0.9079, 0.994], ["Si", 0.2721, 0.9578, 0.7072], ["O", 0.5313, 0.7013, 0.6583], ["O", 0.2124, 0.1156, 0.9697], ["O", 0.1524, 0.4763, 0.7162], ["Zr", 0.2132, 0.9504, 0.0171], ["Si", 0.7694, 0.2505, 0.4005], ["Si", 0.1464, 0.9382, 0.3103], ["Si", 0.4368, 0.4106, 0.1294], ["O", 0.4547, 0.4826, 0.2497], ["Si", 0.8783, 0.5215, 0.8713], ["O", 0.4818, 0.199, 0.3741], ["Si", 0.4529, 0.0743, 0.6281], ["Si", 0.0147, 0.5912, 0.4528], ["Si", 0.9434, 0.3672, 0.5301], ["O", 0.731, 0.8054, 0.6734], ["N", 0.5574, 0.9196, 0.2952], ["O", 0.7023, 0.6004, 0.5773], ["O", 0.7191, 0.1248, 0.3555], ["O", 0.003, 0.0926, 0.6907], ["N", 0.4149, 0.6621, 0.0382], ["Si", 0.0899, 0.8123, 0.8064], ["O", 0.9023, 0.6328, 0.9553], ["O", 0.6459, 0.7821, 0.4721], ["O", 0.3776, 0.0202, 0.5128], ["Si", 0.6512, 0.7203, 0.5942], ["N", 0.7989, 0.8252, 0.8969], ["Si", 0.1209, 0.1699, 0.6833], ["N", 0.1578, 0.5738, 0.0066], ["O", 0.116, 0.3162, 0.0176], ["Si", 0.669, 0.7748, 0.9606], ["N", 0.5915, 0.8554, 0.8622], ["N", 0.5327, 0.452, 0.0244], ["O", 0.5145, 0.6992, 0.3002], ["Si", 0.655, 0.0289, 0.2647], ["Si", 0.7779, 0.8429, 0.1746], ["Si", 0.6771, 0.4996, 0.0151], ["Si", 0.5432, 0.8126, 0.3871], ["N", 0.759, 0.4348, 0.9172], ["O", 0.2717, 0.4378, 0.4813], ["O", 0.6122, 0.3301, 0.2281], ["Si", 0.0613, 0.3802, 0.763], ["O", 0.995, 0.1178, 0.9273], ["Si", 0.3373, 0.5646, 0.4994], ["Si", 0.7154, 0.8773, 0.7866], ["O", 0.6576, 0.5264, 0.3387], ["O", 0.2649, 0.6772, 0.1876], ["O", 0.2538, 0.865, 0.6036], ["O", 0.7447, 0.4953, 0.1388], ["N", 0.9948, 0.4374, 0.8772], ["O", 0.1654, 0.0545, 0.3896], ["Si", 0.5503, 0.2136, 0.5029], ["Si", 0.7695, 0.5029, 0.6396], ["O", 0.4162, 0.2731, 0.162], ["O", 0.7674, 0.9781, 0.2073], ["O", 0.1403, 0.6927, 0.7714], ["O", 0.97, 0.341, 0.6632], ["O", 0.8062, 0.3553, 0.3132], ["Si", 0.4494, 0.8875, 0.8593], ["O", 0.094, 0.6298, 0.5632], ["Si", 0.5189, 0.223, 0.2379], ["O", 0.3802, 0.7756, 0.7974], ["Si", 0.0975, 0.4483, 0.983], ["N", 0.1826, 0.9458, 0.1743], ["O", 0.1923, 0.2795, 0.3479], ["Si", 0.6793, 0.1207, 0.729], ["O", 0.8826, 0.2457, 0.4812], ["O", 0.2766, 0.6458, 0.4074], ["O", 0.4367, 0.8164, 0.4742], ["Zr", 0.9365, 0.9996, 0.8126], ["N", 0.6403, 0.6293, 0.9552], ["Si", 0.1737, 0.6059, 0.6719], ["O", 0.4713, 0.5542, 0.4645], ["N", 0.0453, 0.8407, 0.9392], ["Si", 0.1662, 0.4071, 0.3861], ["N", 0.0376, 0.441, 0.444], ["Si", 0.9166, 0.774, 0.9707], ["O", 0.8567, 0.5607, 0.7414], ["O", 0.8199, 0.7709, 0.2853], ["O", 0.1828, 0.4887, 0.2768], ["O", 0.5747, 0.1118, 0.1868], ["O", 0.6604, 0.2954, 0.4722], ["Si", 0.4206, 0.6636, 0.7297], ["Si", 0.4959, 0.5806, 0.9564], ["Si", 0.5261, 0.5643, 0.3391], ["Si", 0.1144, 0.2004, 0.9344], ["O", 0.8521, 0.4656, 0.5371], ["Si", 0.3235, 0.8844, 0.4865], ["N", 0.4159, 0.9925, 0.7434], ["N", 0.0558, 0.6587, 0.3239], ["Zr", 0.2539, 0.1785, 0.4619], ["O", 0.8861, 0.8149, 0.0968], ["O", 0.4264, 0.2127, 0.5775], ["O", 0.2266, 0.0817, 0.6691], ["Zr", 0.472, 0.8187, 0.1282], ["Si", 0.2852, 0.5924, 0.0752], ["O", 0.9095, 0.6797, 0.457], ["N", 0.662, 0.2088, 0.8332], ["Si", 0.9481, 0.7557, 0.3438], ["N", 0.1322, 0.2599, 0.7997], ["N", 0.6484, 0.812, 0.0985]]}, "run_times": ["r²SCAN and HSE06 on the channel's crystal in our DFT code (8 atoms): 8 s on 16 vCPUs (Intel Xeon).", "melt, quench and vibrations of the glass with PET-MAD, 6 runs (115 atoms): 2,120 to 2,953 s each on 4 vCPUs (AMD EPYC).", "r²SCAN relaxation of the glass in our DFT code, 5 runs (115 atoms): 186 to 619 s each on 16 vCPUs (Intel Xeon).", "levels of the glass in our DFT code, once with HSE06 and twice with dielectric-dependent PBE0, 5 runs (115 atoms): 243 to 343 s each on 16 vCPUs (Intel Xeon).", "r²SCAN relaxation of the glass in our DFT code, with no result: 742 s on 16 vCPUs (Intel Xeon).", "melt and quench of the insulator on the channel with PET-MAD, 10 runs (288 atoms): 856 to 1,780 s each on 16 vCPUs (AMD EPYC, Intel Xeon).", "r²SCAN relaxation of the stack in our DFT code, 10 runs (384 atoms): 138 to 563 s each on 16 vCPUs (AMD EPYC, Intel Xeon)."]}